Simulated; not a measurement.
{"formula": "Tl2PbCr2O8", "space_group": "R-3m", "property": "Bader charges", "method": {"name": "r²SCAN, with Bader's analysis of the density", "program": "our DFT code", "known_error": "In our tests on over 100 crystals, our DFT code's and VASP's mean charges of an element differed by 0.01 e in the median, and by about 0.3 e at most, in perchlorates, where our DFT code's match a calculation with all the electrons."}, "notes": ["A Bader charge is not an oxidation state: in a salt it's usually smaller, and in an alloy it also counts how the atoms share the space.", "Our own script averages the atoms' charges, and gives any maximum of the density on a bond between two like atoms of a non-metal or metalloid to those atoms.", "The values leave out spin–orbit coupling.", "The remaining notes are on the crystal's structure and ground state.", "The gap in r²SCAN is typically 20 to 30% too narrow, by our tests.", "With spin–orbit coupling a gap in r²SCAN is usually too narrow, so it needn't be nearer the real one than the gap without."], "structure": {"cell": {"a": 5.747, "c": 21.72}, "sites": [["Tl", "6c", 0, 0, 0.2008], ["Pb", "3a", 0, 0, 0], ["Cr", "6c", 0, 0, 0.3959], ["O", "6c", 0, 0, 0.3211], ["O", "18h", 0.1569, 0.8431, 0.5794]], "relaxed_in": "r²SCAN", "starting_structure": "a calculated one from the Materials Cloud three-dimensional crystals database, as copied in the data set Massive Atomic Diversity"}, "values": {"mean_charges_e": {"Tl": 0.87, "Pb": 1.59, "Cr": 2.16, "O": -0.96}, "mean_basin_volumes_Å3": {"Tl": 25.5, "Pb": 20.8, "Cr": 7.1, "O": 15.1}}, "ground_state": {"method": "r²SCAN", "program": "our DFT code", "energy_above_hull_meV_per_atom": 0, "magnetic_order": "none"}, "run_times": {"this_property": ["Our DFT code, r²SCAN single point with Bader charges (13 atoms, 196 k-points): 16 s on 4 vCPUs (AMD EPYC)."]}}